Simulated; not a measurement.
{"formula": "Sr2Al2SiO7", "space_group": "P2_1", "property": "electric field gradients and quadrupole couplings", "method": {"name": "r²SCAN", "program": "dft", "known_error": "In our tests on 74 crystals, 83 quadrupole couplings of various elements lay typically 10% from the measured ones, and within 25% four times in five, though small ones can be far off."}, "notes": ["The gradients are for atoms at rest. Vzz is the tensor's principal value of largest size. A coupling is the size of eQVzz/h, for the isotope's tabulated quadrupole moment Q (Stone, IAEA, INDC(NDS)-0833, 2021). A site's number counts its element's sites in the structure's order.", "The remaining notes are on the crystal's structure and ground state.", "The gap in r²SCAN is typically 20 to 30% too narrow, by our tests."], "structure": {"cell": {"a": 5.268, "b": 7.836, "c": 7.846, "beta": 89.62}, "sites": [["Sr", "2a", 0.0042, 0, 0.0976], ["Sr", "2a", 0.0164, 0.6779, 0.4224], ["Al", "2a", 0.4669, 0.4763, 0.6074], ["Al", "2a", 0.499, 0.3344, 0.2466], ["Si", "2a", 0.4571, 0.1924, 0.8915], ["O", "2a", 0.2077, 0.9774, 0.388], ["O", "2a", 0.2392, 0.6932, 0.1045], ["O", "2a", 0.3141, 0.6655, 0.6788], ["O", "2a", 0.3186, 0.42, 0.4139], ["O", "2a", 0.3196, 0.2529, 0.0718], ["O", "2a", 0.3274, 0.0066, 0.8467], ["O", "2a", 0.3386, 0.3222, 0.7499]], "relaxed_in": "r²SCAN", "starting_structure": "a calculated one from the Materials Project"}, "values": {"sites": {"Sr1": {"Vzz_1e21_V_per_m2": -4.98, "asymmetry": 0.72, "isotope": "87Sr", "quadrupole_coupling_size_MHz": 36.7, "highest_NQR_line_MHz": 5.85}, "Sr2": {"Vzz_1e21_V_per_m2": -7.85, "asymmetry": 0.49, "isotope": "87Sr", "quadrupole_coupling_size_MHz": 57.9, "highest_NQR_line_MHz": 9.46}, "Al1": {"Vzz_1e21_V_per_m2": -2.47, "asymmetry": 0.67, "Vzz_axis": "towards a neighbouring O", "isotope": "27Al", "quadrupole_coupling_size_MHz": 8.76, "highest_NQR_line_MHz": 2.45}, "Al2": {"Vzz_1e21_V_per_m2": 2.2, "asymmetry": 0.31, "Vzz_axis": "at 74° to its shortest bond (to O)", "isotope": "27Al", "quadrupole_coupling_size_MHz": 7.8, "highest_NQR_line_MHz": 2.3}, "Si": {"Vzz_1e21_V_per_m2": -2.56, "asymmetry": 0.13}, "O1": {"Vzz_1e21_V_per_m2": 1.7, "asymmetry": 0.59, "isotope": "17O", "quadrupole_coupling_size_MHz": 1.05, "highest_NQR_line_MHz": 0.298}, "O2": {"Vzz_1e21_V_per_m2": 4.4, "asymmetry": 0.02, "isotope": "17O", "quadrupole_coupling_size_MHz": 2.72, "highest_NQR_line_MHz": 0.817}, "O3": {"Vzz_1e21_V_per_m2": 2.74, "asymmetry": 0.72, "isotope": "17O", "quadrupole_coupling_size_MHz": 1.7, "highest_NQR_line_MHz": 0.471}, "O4": {"Vzz_1e21_V_per_m2": 2.81, "asymmetry": 0.7, "isotope": "17O", "quadrupole_coupling_size_MHz": 1.74, "highest_NQR_line_MHz": 0.483}, "O5": {"Vzz_1e21_V_per_m2": 5.25, "asymmetry": 0.48, "isotope": "17O", "quadrupole_coupling_size_MHz": 3.25, "highest_NQR_line_MHz": 0.935}, "O6": {"Vzz_1e21_V_per_m2": 5.28, "asymmetry": 0.46, "isotope": "17O", "quadrupole_coupling_size_MHz": 3.27, "highest_NQR_line_MHz": 0.944}, "O7": {"Vzz_1e21_V_per_m2": 4.8, "asymmetry": 0.34, "isotope": "17O", "quadrupole_coupling_size_MHz": 2.97, "highest_NQR_line_MHz": 0.873}}}, "ground_state": {"method": "r²SCAN", "program": "dft", "energy_above_hull_meV_per_atom": 0, "magnetic_order": "none"}, "notes_on_the_results": {"notes": ["By Löwdin's projections, Al1's p orbital along the axis of Vzz holds 0.43 electrons, and the two across it 0.41 each on average; Al2's p orbital along the axis of Vzz holds 0.38 electrons, and the two across it 0.40 each on average. These counts move charge from anions to cations, so they compare only between sites with like neighbours, and to about 0.03 electron. In our tests an imbalance of under 0.2 electron followed the gradient poorly."]}, "run_times": {"this_property": ["r²SCAN single point with electric field gradients (24 atoms, 126 k-points): 15 s on 16 vCPUs (AMD EPYC).", "r²SCAN single point (24 atoms, 126 k-points): 21 s on 16 vCPUs (AMD EPYC).", "Together these used 9.6 vCPU-minutes."]}}